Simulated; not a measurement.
{"formula": "HfFeRuSn", "space_group": "F-43m", "property": "effective masses", "method": {"name": "r²SCAN without spin–orbit coupling or phonons, as the bare bands' conductivity masses, averaged over each edge's carriers at 300 K", "program": "The DFT code and BoltzTraP2 26.3.1", "known_error": "Our tests don't cover masses that fail their checks, or that are from a gap under 0.1 eV."}, "notes": ["Carrier masses, by BoltzTraP2 on the DFT code's bands in r²SCAN without spin–orbit coupling, whose gap is 0.08 eV. They are averaged over the carriers in all of a band edge's valleys at 300 K, with one relaxation time. The figures in these notes are only a guide, and aren't given as values.", "The remaining notes are on the crystal's structure and ground state.", "r²SCAN puts the magnetic metals Cr, Fe and Co too low in energy beside many of their compounds, so one that has been made can seem unstable, most of all where that element is among its competing phases. r²SCAN puts grey tin, the reference for Sn, about 0.1 eV per atom too far below white tin, the metal (against the real difference in Mehl et al., arXiv:2010.07168). So a metal's formation energy can be about 0.1 eV too high for each Sn atom, as our fit to measured intermetallics also finds, with a wide scatter. That changes its energy above the hull only where elemental Sn is a competing phase.", "r²SCAN can choose the wrong magnetic order, or give one to a crystal that really has none."], "caution": "Some of these results are doubtful; see the notes after them.", "values": {"electron_mass_mₑ": null, "hole_mass_mₑ": null}, "structure": {"cell": {"a": 6.318}, "sites": [["Hf", "4a", 0, 0, 0], ["Fe", "4c", 0.25, 0.25, 0.25], ["Ru", "4d", 0.75, 0.75, 0.75], ["Sn", "4b", 0.5, 0.5, 0.5]], "relaxed_in": "r²SCAN", "starting_structure": "a calculated one from the Open Quantum Materials Database"}, "ground_state": {"method": "r²SCAN", "program": "dft", "energy_above_hull_meV_per_atom": 101, "magnetic_order": "antiferromagnetic"}, "notes_on_the_results": {"notes": ["Electrons: 2.93 mₑ in all directions. Their density-of-states mass, with all bands and valleys, is 9.97 mₑ. At the edge's own wavevector, the next band of its spin lies 0.40 eV higher. Among the states within 0.1 eV of the edge, that vertical distance falls to zero.", "Holes: 0.26 mₑ in all directions. Their density-of-states mass, with all bands and valleys, is 0.38 mₑ. At the edge's own wavevector, the next band of its spin lies 0.02 eV lower. Among the states within 0.1 eV of the edge, that vertical distance falls to about 0.01 eV.", "The magnetic cell is twice as large as the crystal's primitive cell. That folds the bands, so the next band can be the same one, brought from another wavevector.", "With a gap under 0.1 eV the masses are unsure, since a slight error in the levels could close it, or change a light mass greatly.", "The remaining notes are on the crystal's structure and ground state.", "Calculated moments can open a gap as narrow as this crystal's in one that is really a metal, as r²SCAN's do in TaSe₂, though a real gap may also be wider."]}, "run_times": {"this_property": ["r²SCAN single point with band energies, 7 runs (8 atoms, 864 k-points, spin-polarised): from 23 s (bands at 58 k-points) to 41 s (bands at 285 k-points) on 16 vCPUs, summing to 3.9 min.", "BoltzTraP2, band interpolation and Boltzmann transport (8 atoms, 10 bands, 733 irreducible k-points): 40 s on 4 vCPUs (Intel Xeon).", "Together these used 65 vCPU-minutes."]}}